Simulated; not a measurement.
{"defect": "a vacancy of O", "place": "6.5 Å from the electrode's outer plane at interface 1, in the amorphous HfO₂", "stack": "amorphous HfO₂ and amorphous SiO₂ between TiN(001) electrodes with 1.7 more O per nm²", "series": ["A vacancy of O, in a stack of amorphous HfO₂ and amorphous SiO₂ between TiN(001) electrodes with 1.7 more O per nm², by its depth"], "model": "The clean cell has 311 atoms and an area of 116 Å², with sides of 10.8 and 10.8 Å. It repeats the electrode and the oxide with no vacuum, so it's a shorted capacitor with two interfaces, whose outer planes of metal are 23.0 Å apart. The amorphous HfO₂ lies at interface 1 and reaches 12.2 Å from it, and the amorphous SiO₂ at interface 2. The electrode is 5 atomic planes of rock-salt TiN(001). It has r²SCAN's lattice. The oxide has 2 O atoms beyond its formula for each interface. So thin a glass lies partly in layers along the electrodes. The clean stack has fields of its own, which a charged defect feels: its bands fall towards the boundary between the oxides from both sides, by about 1.2 eV through the SiO₂. The learned potential PET-MAD melted the oxide and cooled it over 19 ps to its bulk's density, with springs that kept the electrode whole, the silica fully bonded and the layers from mixing. r²SCAN took the lowest of 3 such stacks, tried 56 local disturbances on it (none of the last round lowered it by over 0.06 eV), and relaxed its atoms and period. It is one model, and a real interface has many structures. A barrier comes from a straight line through the oxide's inner potentials, extended towards the metal, though in a glass they can bend. ", "method": "Plane-wave PAW DFT, with waves that fade out about a cutoff of 510 eV and end at 561, a shifted 2×2×1 k-mesh and 0.2 eV of Gaussian smearing, extrapolated to none. The meta-GGA r²SCAN and the screened hybrid HSE06 each relaxed all the atoms, and the meta-GGA LAK is a single point on r²SCAN's structures. Each functional's last run had a search for lower electronic states, and a free spin unless a note says otherwise. A hybrid gives the oxide the widest gap of these, and is the least suited to the metal. The learned potential PET-MAD relaxed 9 starts at this site. r²SCAN relaxed 2 of the resulting forms and the unrelaxed site, and then the lowest with its ions moved as for a higher and a lower charge. HSE06 began from r²SCAN's lowest, from any near rival of another charge, from the unrelaxed site, and with those moves if a level lay near the Fermi level. Before r²SCAN's lowest form was chosen, another learned potential relaxed 64 distortions of the best so far, and r²SCAN relaxed 1 of the new forms that it gave. The lattice is the clean stack's. Every formation energy includes r²SCAN's step to a 4×4×1 mesh, which is −0.00 eV. The oxide's band edges are its bulk's in the same functional, lined up by the potential at its inner atoms. A glass's lie in the tails of its bands. The cell is neutral, so any charge on the defect comes from the electrodes, whose Fermi level sets it. Every value is for this cell's 8.6 × 10¹³ defects per cm², with no correction to a lone defect. Inside the oxide that density favours smaller charges, lowers a positive defect's levels and raises a negative one's. No value has vibrations or temperature.", "known_errors": "Against 10 measured barriers for electrons, in stacks with stoichiometric interfaces, HSE06 was 1.34 eV off on average (42% of their size), mostly too low. That failed our check, as it did no better between like cases than predicting no change. Against 8 measured barriers for electrons, in stacks with oxidised interfaces, HSE06 was 0.80 eV off on average (25% of their size), mostly too low. That failed our check, as it did no better between like cases than predicting no change. A defect's shift of the barrier had the measured sign in 9 of 9 cases in HSE06, as a median over sites, though 7 of those medians were under 0.1 eV. No formation energy or size of a shift was checked. Where this model's barriers differ from a real gate's, a defect inside the oxide can take another charge there, and its energy differs by about its charge times that. In r²SCAN, doubling the cell's area (at one k-point) lowered the formation energies of charged defects inside the oxide by 0.07 to 0.21 eV in HfO₂ (four cases, averaging 3.5% of their mean size) and by 0.4 to 0.5 eV in SiO₂ (three, 23%). It moved two in amorphous Al₂O₃ by −0.1 and +0.7 eV, the second of which had rebuilt the small cell's glass, and two at an interface by up to 0.06 eV. A harder search, from other random starts, agreed within 0.02 eV in 22 of 23 sampled cases, and lowered one O vacancy in a glass by 1.4 eV (23%). Both used only PET-MAD. Further starts from another learned potential lowered 5 of 50 cases by over 0.1 eV, by a median of 0.4 eV (19%) and up to 4.8, and the method says whether this case had those. No search annealed, so a lower form can still be missed, above all in a glass.", "conventions": "A formation energy exchanges atoms with O₂ molecules. Edges and peaks count from the Fermi level, and the near atoms' places from the defect, with z rising through the oxide from interface 1 to 2. The barrier runs from the Fermi level to the oxide's conduction edge, and HSE06's is for its own relaxed stack. The bands' shift fades towards a far electrode because the two are shorted. A peak is one in the density of Kohn–Sham states on the oxide's atoms near the defect, between −5 and +2.8 eV, and isn't a charge transition level. An orbital of both spins that lay wholly on those atoms would count as two states. The defect's charge state counts from the clean site, and is inferred from the count of electrons, the spin and the electrode's gain of Bader electrons, where those agree. Other charge states are given if they were found within 0.7 eV in r²SCAN, or 0.35 in HSE06. The electrode's gain is a tenth to four fifths of the charge, since the oxide's polarisation offsets part of it, and its outer layer can take part. The energy of moving this site's O atom elsewhere is the vacancy's formation energy plus that of the O in its new place, in a separate cell with r²SCAN's structure, so the two don't interact. A negative scavenging energy means that the electrode's interior would take it. An O that is added at the interface often takes another's site and pushes that one along it or into the oxide, so its energy depends on this model's structure.", "the_site_in_the_clean_stack_in_r²SCAN": [{"atom": "O285", "bonds_angstrom": ["Hf 2.09", "Hf 2.10", "Hf 2.12"], "bader_charge": -1.35}], "formation_energy_eV": {"HSE06": 6.65, "LAK": 6.89, "r²SCAN": 6.92}, "inferred_charge_state": {"HSE06": "0", "LAK": "0", "r²SCAN": "0"}, "scavenging_energies_eV": {"between the electrode's inner atoms": {"HSE06": 8.29, "LAK": 8.62, "r²SCAN": 8.44}, "in a vacancy of N that the electrode already has": {"HSE06": 2.67, "LAK": 2.4, "r²SCAN": 2.33}}, "agreement_of_the_functionals": {"formation_energy": "the same sign in all, with a spread of 0.27 eV, or 4% of its mean size"}, "relaxed_structure": {"HSE06": {"bonds_angstrom": {"Hf163": {"O193": 2.03, "O221": 2.04, "O157": 2.07, "O198": 2.1, "O211": 2.11, "O134": 2.53}, "Hf227": {"O233": 2.03, "O179": 2.12, "O178": 2.14, "O193": 2.16, "O141": 2.21}, "Hf149": {"O180": 2.08, "O210": 2.09, "O191": 2.14, "O183": 2.18, "O171": 2.3, "O198": 2.48, "O161": 2.83}}, "distances_across_the_vacancy_angstrom": {"Hf163–Hf227": {"now": 3.27, "clean": 3.28}, "Hf163–Hf149": {"now": 3.47, "clean": 3.46}, "Hf227–Hf149": {"now": 4.11, "clean": 4.05}}, "largest_move_of_a_host_atom_angstrom": {"within 5 Å": 0.11, "beyond": 0.07}, "near_atoms_angstrom": {"Hf163": [-0.72, 1.17, 1.55], "Hf227": [1.6, 1.2, -0.75], "Hf149": [-1.23, -1.75, -0.26], "O193": [2.01, 1.19], "O198": [-1.78, -0.61, 1.87], "O233": [1.05, 0.34, -2.51], "O161": [1.47, -2.33, 0.35], "O191": [-2.79, -0.33, -0.63], "O166": [-1.56, 1.16, -2.34], "O221": [0.31, 0.31, 3.08], "O179": [3.11, -0.29, -0.8], "O171": [-0.68, -2.81, 1.7], "O134": [-1.32, 3.09, 0.01], "O211": [-2.76, 1.54, 1.18], "O180": [-1.63, -1.91, -2.29], "Hf235": [-2.88, 1.83, -0.95], "O154": [2.98, 0.08, 1.96], "O141": [1.27, 3.19, -1.65], "O183": [-0.56, -3.74, -0.85], "O178": [3.32, 2.18, 0.05], "O210": [-3.0, -2.6, 0.46], "O157": [2.87, 2.65]}}, "r²SCAN": {"bonds_angstrom": {"Hf163": {"O221": 2.05, "O193": 2.05, "O157": 2.08, "O198": 2.1, "O211": 2.11, "O134": 2.43}, "Hf227": {"O233": 2.02, "O178": 2.13, "O179": 2.13, "O193": 2.18, "O141": 2.24}, "Hf149": {"O180": 2.07, "O210": 2.11, "O191": 2.17, "O183": 2.18, "O171": 2.28, "O198": 2.4, "O161": 2.78}}, "distances_across_the_vacancy_angstrom": {"Hf163–Hf227": {"now": 3.22, "clean": 3.27}, "Hf163–Hf149": {"now": 3.48, "clean": 3.47}, "Hf227–Hf149": {"now": 4.08, "clean": 4.03}}, "largest_move_of_a_host_atom_angstrom": {"within 5 Å": 0.15, "beyond": 0.13}}, "r²SCAN's other form, which is the lowest in LAK": {"bonds_angstrom": {"Hf163": {"O193": 2.02, "O157": 2.03, "O211": 2.07, "O221": 2.07, "O198": 2.13, "O134": 2.81}, "Hf227": {"O233": 2.01, "O141": 2.04, "O178": 2.07, "O193": 2.12, "O134": 2.14}, "Hf149": {"O180": 2.05, "O191": 2.1, "O210": 2.11, "O183": 2.12, "O171": 2.24, "O161": 2.76}}, "distances_across_the_vacancy_angstrom": {"Hf163–Hf227": {"now": 3.17, "clean": 3.27}, "Hf163–Hf149": {"now": 3.57, "clean": 3.47}, "Hf227–Hf149": {"now": 4.15, "clean": 4.03}}, "new_bonds_between_host_atoms_angstrom": {"O134–Hf227": 2.14, "Hf148–O198": 2.35, "O150–Hf220": 2.25, "O154–Hf218": 2.36, "O179–Hf199": 2.38, "Hf200–O202": 2.29}, "broken_bonds_angstrom": {"N111–Hf199": 3.37, "Hf133–O141": 3.1, "O134–Hf220": 3.44, "Hf136–O194": 3.03, "O145–Hf235": 3.19, "Hf149–O198": 3.33, "O179–Hf227": 3.27, "O183–Hf200": 3.15, "O192–Hf204": 3.07, "O203–Hf227": 3.56}, "largest_move_of_a_host_atom_angstrom": {"within 5 Å": 0.9, "beyond": 0.58}}}, "other_minima_without_the_electronic_search": {"HSE06": [{"eV_higher": 0.07}], "r²SCAN": [{"eV_higher": 0.07}]}, "electrons": {"HSE06": {"oxide_edges_nearest_the_defect_in_the_clean_stack_eV": {"valence": -4.3}, "those_edges_as_the_layer_of_defects_shifts_them_eV": {"valence": -4.31, "conduction": 1.24}, "peaks_that_it_adds_in_that_gap": [{"eV": -1.14, "state": "filled", "states_on_the_near_atoms": 1.8, "mostly_on": ["Hf163", "Hf227", "Hf149"]}], "bader_electrons_gained_by_the_electrode": 0.0, "bader_charges": {"Hf163": 2.1, "Hf227": 2.41, "Hf149": 2.5}, "their_changes_from_the_clean_stack": {"Hf163": -0.61, "Hf227": -0.37, "Hf149": -0.29}, "spin_on_the_near_atoms_muB": 0.0, "shift_of_the_oxide's_bands_eV_by_distance_from_that_interface": {"5 Å": 0.0, "9 Å": -0.03, "12 Å": -0.04, "15 Å": -0.02, "19 Å": -0.01}}, "LAK": {"oxide_edges_nearest_the_defect_in_the_clean_stack_eV": {"valence": -3.64}, "those_edges_as_the_layer_of_defects_shifts_them_eV": {"valence": -3.77, "conduction": 0.81}, "peaks_that_it_adds_in_that_gap": [{"state": "filled", "states_on_the_near_atoms": 1.8, "mostly_on": ["Hf163", "Hf149", "Hf227"]}], "bader_electrons_gained_by_the_electrode": -0.04, "bader_charges": {"Hf163": 1.91, "Hf227": 2.59, "Hf149": 2.47}, "their_changes_from_the_clean_stack": {"Hf163": -0.82, "Hf227": -0.18, "Hf149": -0.31}, "spin_on_the_near_atoms_muB": 0.0, "shift_of_the_oxide's_bands_eV_by_distance_from_that_interface": {"5 Å": -0.07, "9 Å": -0.26, "12 Å": -0.22, "15 Å": -0.17, "19 Å": -0.06}}, "r²SCAN": {"oxide_edges_nearest_the_defect_in_the_clean_stack_eV": {"valence": -3.5}, "those_edges_as_the_layer_of_defects_shifts_them_eV": {"valence": -3.53, "conduction": 0.92}, "peaks_that_it_adds_in_that_gap": [{"eV": -0.84, "state": "filled", "states_on_the_near_atoms": 1.8, "mostly_on": ["Hf227", "Hf163", "Hf149"]}], "bader_electrons_gained_by_the_electrode": 0.0, "bader_charges": {"Hf163": 2.12, "Hf227": 2.29, "Hf149": 2.47}, "their_changes_from_the_clean_stack": {"Hf163": -0.55, "Hf227": -0.44, "Hf149": -0.26}, "spin_on_the_near_atoms_muB": 0.0, "shift_of_the_oxide's_bands_eV_by_distance_from_that_interface": {"5 Å": -0.01, "9 Å": -0.03, "12 Å": -0.02, "15 Å": -0.01, "19 Å": 0.0}}}, "run_times": ["search of the defect's forms with the learned potential PET-MAD, 5 runs (310 to 312 atoms): 145 to 541 s each on 16 vCPUs (AMD EPYC, Intel Xeon).", "relaxation with r²SCAN, 16 runs (310 to 312 atoms): 142 to 1,490 s each on 16 vCPUs (AMD EPYC, Intel Xeon).", "single point with r²SCAN, 13 runs (310 to 312 atoms): 464 to 1,423 s each on 32 vCPUs (AMD EPYC).", "relaxation with r²SCAN, 6 runs (310 atoms): 689 to 1,795 s each on 32 vCPUs (AMD EPYC, Intel Xeon).", "relaxations with a learned potential, and not DFT, 5 runs (310 to 312 atoms): 9 to 16 s each on one shared H100.", "single point with HSE06, 3 runs (310 to 311 atoms): 252 to 355 s each on one H100.", "relaxation with HSE06, 3 runs (310 to 311 atoms): 56 to 82 s each on one H100.", "single point with HSE06, 5 runs (310 to 312 atoms): 243 to 483 s each on one H200.", "relaxation with HSE06, 2 runs (310 atoms): 80 to 199 s each on one H200.", "single point with LAK, 7 runs (310 to 312 atoms): 738 to 1,534 s each on 32 vCPUs (AMD EPYC).", "survey of an interstitial's places with the learned potential PET-MAD, 2 runs (312 atoms): 137 to 224 s each on 16 vCPUs (AMD EPYC).", "single point with PBEsol, 5 runs (310 to 312 atoms): 500 to 1,043 s each on 32 vCPUs (AMD EPYC)."]}